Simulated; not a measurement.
{"formula": "PaOAt2", "space_group": "R3m", "property": "relaxed structure and formation energy", "method": {"name": "r²SCAN+rVV10", "program": "dft", "known_error": "On compounds of Pa to Cm in our tests, with or without rVV10, it missed over 50 measured formation enthalpies by 0.07 to 0.08 eV per atom and 147 volumes by 2.2% on average."}, "notes": ["The values with spin–orbit coupling rest on a further run, with no atom moved and the spins started along c. All the others leave it out. With Pa to Cm we haven't tested the coupling's effect on the formation energy against measurement, and it can differ much between functionals and between programs.", "The hull is built from a list of measured and predicted phases of these elements, in the same method. Most of those were relaxed by a learned potential and then loosely by DFT, which in a few left the potential's cell as it was.", "A label such as At1 counts that element's sites, in the structure's order.", "Our list of phases has no other structure of this formula, so none was compared.", "Nearly all the compounds of At from which the hull is built are copies of like elements' compounds, so a missing competing phase is likelier than usual.", "Few compounds of Pa have been made, so a missing competing phase is likelier than usual.", "Spin–orbit coupling, left out unless a result names it, is strong in At. In our r²SCAN tests it raised four astatides' formation energies by 0.2 eV per At atom, lowered KAtF₄'s by as much, and narrowed the astatides' gaps by up to 0.9 eV.", "A partly filled 5f shell has several states in r²SCAN, and a calculation can end in one that is up to 0.1 eV per atom above the lowest, with another gap and another ranking of the magnetic orders.", "The moments on protactinium are the spins alone, without the orbital moment, which opposes the spin and is usually as large or larger. The real moments on protactinium, and their order, may be quite different, or they may vanish.", "With spin–orbit coupling a gap in r²SCAN+rVV10 is usually too narrow, so it needn't be nearer the real one than the gap without.", "r²SCAN+rVV10 can choose the wrong magnetic order, or give one to a crystal that really has none."], "caution": "Some of these results are doubtful; see the notes after them.", "values": {"formation_energy_eV_per_atom": -2.018, "energy_above_hull_meV_per_atom": 0, "band_gap_eV": 0.11, "gap_is_direct": true, "least_direct_gap_eV": 0.11, "density_g_per_cm3": 9.73, "volume_Å3_per_atom": 28.46, "magnetic_order": "ferromagnetic", "kind_of_order_is_decided_in_this_method": false, "net_moment_μB_per_formula_unit": 1.0, "formation_energy_with_spin_orbit_eV_per_atom": -1.943, "band_gap_with_spin_orbit_eV": 0.0, "dimensions_of_bonding": 2, "is_polar": true, "nearest_neighbours_Å": {"Pa–O": 2.27, "Pa–At": 3.36}, "neighbours": {"Pa": "3 O at 2.27 Å and 6 At at 3.36 Å [PaO₃At₆ tricapped trigonal prism]", "O": "3 Pa at 2.27 Å", "At1": "3 Pa at 3.36 Å", "At2": "3 Pa at 3.36 Å"}, "shortest_distances_of_other_pairs_Å": {"Pa–Pa": 3.93}, "lowest_mixture_of_other_formulas": [{"formula": "PaAt4", "space_group": "P2_1/c", "share_of_atoms": 0.625, "formation_energy_eV_per_atom": -0.83, "structure_is_by_analogy": true}, {"formula": "PaO2", "space_group": "Fm-3m", "share_of_atoms": 0.375, "formation_energy_eV_per_atom": -3.884, "structure_is_from": "the Materials Project"}], "energy_above_that_mixture_meV_per_atom": -43}, "structure": {"cell": {"a": 3.93, "c": 25.525}, "sites": [["Pa", "3a", 0, 0, 0], ["O", "3a", 0, 0, 0.3333], ["At", "3a", 0, 0, 0.5696], ["At", "3a", 0, 0, 0.7636]], "relaxed_in": "r²SCAN+rVV10", "before_relaxation": {"source": "a guess, made by putting other elements into another crystal's structure, with its cell estimated from like compounds, by learned potentials and a fit to DFT's volumes", "space_group": "R3m", "cell": {"a": 4.005, "c": 27.655}, "sites": [["Pa", "3a", 0, 0, 0], ["O", "3a", 0, 0, 0.3334], ["At", "3a", 0, 0, 0.5784], ["At", "3a", 0, 0, 0.7549]]}}, "notes_on_the_results": {"notes": ["DFT reaches this structure both by itself and after a learned potential has taken the relaxation's first steps. No distortion of lower symmetry was looked for, except any that an order of spins or orbitals brings, so the crystal may be unstable against one.", "Through its 3 O, Pa shares corners with 6 Pa (Pa–O–Pa 120°). That count leaves out At.", "The strongest bonds, judged by their lengths, form layers, and the shortest contact between those is At–At at 4.22 Å.", "The formation energy is relative to tetragonal Pa, O₂ molecules and solid At₂ (a calculated form, as the solid has never been made).", "Astatine and protactinium have no stable isotopes, so this crystal is radioactive.", "The magnetic order is undecided, since the lowest states are too close to rank with confidence.", "The band gap is direct, at a point near k = (0.33, 0.33, 0). Both edges of the gap belong to the majority spin. r²SCAN puts the filled 5f levels of protactinium too high and the empty ones too low, so the real gap may be much wider than r²SCAN's. Here k is in the reciprocal axes of the conventional cell.", "With spin–orbit coupling any gap is at most 0.02 eV."]}, "run_times": {"relaxation_and_ground_state": ["The learned potential PET-MAD, first guess at the structure, which DFT may not use (4 atoms): 15 s on 4 vCPUs (AMD EPYC).", "r²SCAN+rVV10 single point, 13 runs: from 13 s (4 atoms, 200 k-points, light settings) to 2.1 min (8 atoms, 100 k-points, spin-polarised, light settings) on 4 vCPUs, summing to 13 min.", "r²SCAN+rVV10 single point, 3 runs (spin-polarised, light settings): from 48 s (8 atoms, 200 k-points) to 1.7 min (16 atoms, 64 k-points) on 16 vCPUs (Intel Xeon), summing to 3.5 min.", "r²SCAN+rVV10 relaxation, 3 runs (4 atoms, spin-polarised): from 69 s (100 k-points, 2 steps) to 3.4 min (100 k-points, 8 steps) on 4 vCPUs, summing to 8.0 min.", "r²SCAN+rVV10 relaxation, 2 runs (spin-polarised): 43 s (4 atoms, 392 k-points, 2 steps) and 1.8 min (8 atoms, 196 k-points, 4 steps) on 16 vCPUs (Intel Xeon).", "r²SCAN+rVV10 single point with band energies (4 atoms, 392 k-points, bands at 152 k-points, spin-polarised): 16 s on 16 vCPUs (AMD EPYC).", "r²SCAN+rVV10 single point with band energies, 2 runs (4 atoms, spin-polarised): 40 s (392 k-points, bands at 13 k-points) and 65 s (100 k-points, bands at 14 k-points) on 4 vCPUs.", "r²SCAN+rVV10+SOC single point with band energies (4 atoms, 100 k-points, bands at 14 k-points): 2.3 min on 4 vCPUs (Intel Xeon).", "Together these used 3.3 vCPU-hours."]}}